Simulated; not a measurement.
{"formula": "BeAl2SiN4", "space_group": "I-42m", "property": "point defect", "of": {"defect": "Mn on Al's site"}, "method": {"name": "HSE06 supercell at one k-point, with the atoms held where r²SCAN left them after a search in PBEsol, and corrected for its size", "program": "VASP 6.6.1, with our DFT code for the band gap and the permittivities, and pydefect 0.10.1 for the correction", "known_error": "Twelve levels of V to Ni in five semiconductors, none an oxide or halide, lay 0.2 eV too near the valence band on average and up to 0.75."}, "notes": ["Charges from +4 to −4 were calculated, in a supercell of 96 atoms whose images lie 9.9 Å apart. There, at one mean-value k-point, away from Γ, VASP relaxed 41 defect structures with PBEsol, and then, with r²SCAN, the best at each charge that the defect held. A relaxation stops, often at its first step in the second functional, once it is predicted to gain under 4 meV more in the first or 8 meV in the second, and that gain is counted. One that runs out of steps may have up to 50 meV left. The size correction (after Kumagai and Oba) uses a static permittivity of 8.1 to 8.8 by axis.", "VASP then ran HSE06 on five of the defect's structures and on the perfect cell, with the atoms held. Those are the states that were stable in r²SCAN or might become so, with any other spin that lay lowest in PBEsol but that neither of the two could hold, and the hybrid hasn't tested any other charge. The valence-band top is the perfect cell's highest level, moved by r²SCAN's step from its k-point to the true top, and the gap of 4.7 eV is HSE06's by our DFT code.", "Where Mn has a partly filled d or f shell, its levels are less sure, since its structures and spins come from semilocal functionals, and a hybrid too can misplace such a shell.", "Only the nearest neighbours are listed, so longer bonds may be left out.", "The remaining notes are on the crystal's structure and ground state.", "The gap in r²SCAN is typically 20 to 30% too narrow, by our tests."], "caution": "Some of these results are doubtful; see the notes after them.", "structure": {"cell": {"a": 4.22, "c": 8.446}, "sites": [["Be", "2a", 0, 0, 0], ["Al", "4d", 0, 0.5, 0.25], ["Si", "2b", 0, 0, 0.5], ["N", "8i", 0.2435, 0.2435, 0.3831]], "relaxed_in": "r²SCAN", "starting_structure": "a calculated one from the Alexandria database"}, "values": {"host_band_gap_eV": 4.69, "stable_charges": [2, 1, 0, -1], "transition_levels": [{"charges": "+2/+1", "above_valence_band_eV": 0.95, "below_conduction_band_eV": 3.74}, {"charges": "+1/0", "above_valence_band_eV": 1.65, "below_conduction_band_eV": 3.04}, {"charges": "0/-1", "above_valence_band_eV": 2.53, "below_conduction_band_eV": 2.16}]}, "ground_state": {"method": "r²SCAN", "program": "our DFT code", "energy_above_hull_meV_per_atom": 50, "magnetic_order": "none"}, "notes_on_the_results": {"notes": ["As the Fermi level rises through the gap, the defect's charge goes from +2 to +1, then 0, then −1. (+2/+1) lies 0.95 eV above the valence-band top and 3.74 eV below the conduction-band bottom. (+1/0) lies 1.65 eV above the valence-band top and 3.04 eV below the conduction-band bottom. (0/−1) lies 2.53 eV above the valence-band top and 2.16 eV below the conduction-band bottom.", "Counting from the valence-band top, the study from r²SCAN's energies, in the same gap, has (+2/+1) at 1.53 eV; (+1/0) at 2.18 eV; (0/−1) at 2.98 eV.", "At a charge of +2, with two unpaired electrons and 85% of the atoms' spin on one Mn, it has 4 N at 1.80 Å, where Al had 4 N at 1.87 Å. At a charge of +1, with three unpaired electrons and 91% of the atoms' spin on one Mn, it has 4 N at 1.87 Å, where Al had 4 N at 1.87 Å. At a charge of 0, with four unpaired electrons and 97% of the atoms' spin on one Mn, it has 4 N at 1.94 Å, where Al had 4 N at 1.87 Å. At a charge of −1, with five unpaired electrons and 96% of the atoms' spin on one Mn, it has 4 N at 2.02 Å, where Al had 4 N at 1.87 Å.", "HSE06 often makes so wide a gap too narrow, by a few tenths of an eV or, in the widest, by over 2 eV, so levels may lie further from one edge or both than is given, and one just inside the true gap may be missed."]}, "run_times": {"this_property": ["Our DFT code, r²SCAN single point (8 atoms, 128 k-points): 5 s on 4 vCPUs (Intel Xeon 6975P-C).", "Our DFT code, HSE06 single point with band energies (8 atoms, 75 k-points, bands at 1 k-point): 6 s on 16 vCPUs (Intel Xeon Platinum 8488C).", "Our DFT code, r²SCAN single point with band energies (8 atoms, 245 k-points, bands at 4 k-points): 7 s on 4 vCPUs (Intel Xeon Platinum 8259CL).", "Our DFT code, r²SCAN DFPT Γ-point phonons, permittivity and Born charges with their ground state (8 atoms, 128 k-points, further k-points of its own for the field's response): 20 s on 4 vCPUs (Intel Xeon Platinum 8124M).", "pydefect, finite-size charge corrections, 48 runs: 1 to 4 s each on 4 vCPUs, summing to 1.8 min.", "Its runs, timed or not, include those on the perfect crystal, and the semilocal search for the defect's structures."]}}